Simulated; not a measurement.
{"material": "amorphous SiO₂/largely crystalline HfO₂ with an oxide layer of 75% Zr and 25% Mg", "family": "dipole layers between amorphous silica and largely crystalline hafnia", "design": {"dopant": "Mg", "codopant": "Zr", "share": 75}, "added_cations_1e14_per_cm2": {"Mg": 1.81, "Zr": 5.44}, "method": "Learned potentials made this structure. NEP89 quenched the two films, and PET-MAD relaxed them, and then, with every mass set to 25 u, melted the middle of the stack at 5000 K, held it at 3200 K for 4.5 ps, cooled it to 1400 K in 9 ps and then to 100 K, and relaxed it. r²SCAN at 500 eV (PAW, Γ point, dipole correction) then relaxed it for up to 12 steps, towards 0.12 eV/Å. Atoms tagged 0 stayed where the potentials put them, and those tagged 2 moved as one body. The undoped stacks' and crystalline oxides' values were calculated beforehand in the DFT code, with the same PAW files. A threshold shift is the vacuum step of a blank, which is the same stack with a layer of HfO₂, less this stack's.", "check_against_measurements": "This method missed its check: for six elements, differences between mean shifts were 0.32 V off, where 0.25 was allowed and predicting no change gives 0.44. That supports a large change's direction, and not its size. The other quantities are unchecked. No measured shift was compared for Zr.", "limits": "There is no silicon channel, gate metal or fixed charge, and the layer was put at the interface by hand. The potentials have no explicit long-range electrostatics. PET-MAD's energies favour large dipoles more than r²SCAN's do, so it probably exaggerates differences between layers. The slab's free faces can set its gap. The melt's height is fixed by an assumed volume for each oxide, which the added thickness mostly repeats.", "note": "This is one small glass. Its step scatters from glass to glass by 0.6 to 1.2 V, depending on the layer, so only the mean of many is a prediction. A state's shares are as the DFT code divides it among the atoms, and another division would give other shares.", "zero_of_the_shifts": "The blank only adds HfO₂ to HfO₂, which should shift nothing, yet its vacuum step lies 0.26 ± 0.05 V from that of the stack with no layer, for an unknown cause. So the zero of these shifts is unsure by about that much, and those from the blank were mostly more negative than the measured ones. This layer's mean shift is negative from the blank and positive from the stack with no layer, so the calculation doesn't show which way it moves a threshold.", "threshold_shift_of_all_cells_V": {"mean": -0.092, "standard_error": 0.061, "cells": 128, "mean_from_the_stack_with_no_layer": 0.173}, "r2SCAN": {"vacuum_step_hafnia_less_silica_eV": -0.762, "slab_gap_eV": 4.298, "highest_filled_state_shares": {"O": 0.95, "Si": 0.0, "Hf": 0.04, "Zr": 0.01, "Mg": 0.0}, "lowest_empty_state_shares": {"O": 0.36, "Si": 0.01, "Hf": 0.17, "Zr": 0.45, "Mg": 0.0}, "threshold_shift_V": -0.822, "largest_force_left_eV_per_angstrom": 0.088, "dopants": {"Mg": {"effective_coordination_number": 3.8, "oxygen_bond_angstrom": 1.965, "share_of_its_oxygens_on_Si": 0.14, "share_of_its_oxygens_on_Hf": 0.29}, "Zr": {"effective_coordination_number": 4.99, "oxygen_bond_angstrom": 2.065, "share_of_its_oxygens_on_Si": 0.26, "share_of_its_oxygens_on_Hf": 0.52}}, "Si_O_Si_bridges": 45, "oxygens_on_one_Si": 6, "O_O_bonds": 0}, "structure_from_the_learned_potentials": {"cell_angstrom": [10.5, 10.5, 29.0], "elements": "O O Si O O O O Si O O O Si O O O Si O Si Si O O O O O O O Si O Si Si O O O Si O O Si O Si O Si O O O O Si O O Si O Si O O O O Si O O Si O O Si Si O O Si Si O Si Si O O O Hf O Hf O Hf Hf Hf Hf Hf O O O O O Hf O O O O O O O Hf O Hf O Hf O Hf O O Hf O Hf O Hf O O O Hf O O O O Hf O O O O O Hf O Hf Hf O O O Hf O Hf O O O O Hf O Hf O O O O O O O O O Zr Zr O Mg O O O Zr Mg O Zr Zr O Zr O O O", "tags": "0111011001111001111101001101100101010000011001100000110001111011000011011112221212222212111212112221222111221211112221221212112112111111222221211111111111111111111111", "positions_angstrom": [[8.967, 6.445, 8.309], [10.164, 2.679, 11.775], [2.7, 2.995, 11.696], [4.648, 6.73, 9.931], [9.405, 0.626, 8.195], [7.05, 9.348, 12.408], [9.26, 4.818, 10.461], [9.169, 3.607, 6.44], [5.308, 5.463, 5.482], [5.638, 7.807, 14.647], [0.363, 5.234, 12.462], [6.596, 8.167, 11.364], [3.637, 8.235, 12.132], [7.286, 8.563, 8.073], [1.901, 3.538, 7.722], [0.473, 1.259, 11.798], [8.44, 10.461, 10.581], [2.088, 4.379, 9.073], [9.673, 10.34, 9.57], [2.923, 9.467, 9.87], [4.008, 9.13, 7.562], [3.706, 4.594, 9.112], [6.119, 5.39, 7.914], [0.86, 5.498, 8.983], [4.228, 0.314, 11.739], [5.486, 8.981, 10.477], [3.455, 10.267, 8.558], [6.432, 2.77, 14.512], [4.016, 9.399, 11.051], [6.698, 5.622, 6.362], [3.082, 10.198, 5.4], [0.417, 0.504, 10.343], [2.336, 0.606, 7.734], [7.487, 0.377, 11.797], [7.866, 4.524, 6.015], [2.04, 1.58, 12.041], [9.377, 0.523, 6.568], [7.292, 7.122, 6.007], [1.704, 3.716, 6.12], [3.676, 7.601, 5.266], [1.979, 0.696, 6.139], [0.022, 0.321, 12.988], [5.814, 6.907, 12.105], [3.804, 6.419, 7.446], [4.608, 0.813, 9.08], [1.915, 5.401, 12.918], [6.431, 1.341, 11.01], [8.884, 2.026, 6.116], [8.414, 7.812, 8.984], [9.402, 3.874, 8.025], [4.685, 5.792, 8.637], [0.396, 0.261, 5.991], [1.827, 3.606, 10.461], [2.509, 3.878, 13.066], [2.661, 4.949, 5.557], [9.754, 5.168, 8.93], [0.123, 4.007, 5.758], [8.438, 4.189, 13.011], [7.784, 3.717, 14.465], [3.049, 5.845, 11.784], [7.746, 7.544, 10.44], [7.172, 8.71, 6.439], [9.664, 4.21, 11.931], [4.207, 2.77, 11.112], [8.358, 9.813, 6.07], [4.127, 9.036, 5.945], [3.829, 6.07, 5.864], [2.122, 2.226, 5.563], [4.297, 6.788, 11.511], [4.881, 1.372, 10.653], [5.762, 9.239, 5.773], [9.734, 8.755, 9.189], [9.304, 9.085, 14.596], [7.422, 2.96, 18.41], [2.745, 4.753, 17.882], [3.911, 9.331, 22.199], [0.409, 5.45, 23.679], [2.158, 1.494, 23.302], [3.938, 8.22, 18.474], [7.406, 4.087, 22.209], [5.624, 5.572, 19.577], [2.159, 6.746, 23.307], [9.149, 5.497, 21.727], [7.411, 7.895, 23.734], [9.146, 0.246, 21.716], [0.408, 7.892, 23.729], [3.868, 9.609, 20.028], [0.408, 4.084, 22.204], [9.138, 9.581, 18.007], [0.294, 1.6, 19.933], [7.383, 4.239, 20.055], [5.661, 8.216, 21.918], [1.79, 2.103, 17.803], [2.158, 5.496, 21.723], [9.568, 7.169, 18.73], [0.393, 8.47, 18.043], [7.406, 2.642, 23.731], [7.408, 9.333, 22.199], [9.155, 2.97, 21.915], [9.1, 5.471, 19.581], [9.158, 8.216, 21.915], [0.407, 9.332, 22.2], [7.403, 0.2, 23.673], [1.972, 7.266, 18.636], [7.537, 8.239, 18.362], [0.494, 9.554, 19.946], [9.154, 1.496, 23.301], [5.657, 2.97, 21.917], [1.957, 0.66, 19.571], [5.66, 5.499, 21.725], [7.336, 1.586, 19.856], [3.478, 7.87, 16.458], [10.406, 2.948, 16.854], [4.313, 10.385, 15.176], [3.91, 0.197, 23.672], [2.16, 2.967, 21.912], [0.409, 2.64, 23.724], [9.162, 0.483, 19.56], [5.656, 0.247, 21.713], [3.909, 7.891, 23.729], [9.018, 4.264, 17.959], [2.159, 8.217, 21.915], [5.682, 9.387, 18.17], [5.66, 6.746, 23.312], [3.787, 2.141, 16.181], [3.871, 3.038, 17.985], [5.656, 1.493, 23.302], [5.415, 6.819, 17.936], [3.92, 4.244, 20.065], [0.4, 0.199, 23.672], [5.648, 0.361, 19.553], [7.328, 6.711, 19.681], [2.334, 5.585, 19.686], [7.428, 9.585, 20.061], [0.698, 7.452, 16.35], [0.47, 4.761, 20.02], [7.405, 5.45, 23.689], [9.157, 6.747, 23.311], [3.905, 2.639, 23.731], [3.909, 4.083, 22.206], [2.156, 0.244, 21.719], [5.688, 4.179, 18.004], [3.908, 5.449, 23.681], [4.026, 6.831, 19.971], [8.054, 1.17, 13.027], [8.919, 2.835, 15.297], [7.306, 0.11, 15.432], [1.935, 6.579, 14.064], [8.993, 1.743, 17.902], [2.32, 0.648, 16.105], [3.737, 8.563, 14.653], [5.936, 1.652, 17.666], [0.496, 8.213, 14.595], [7.462, 7.575, 16.531], [0.444, 1.278, 15.698], [4.031, 5.474, 15.548], [5.841, 6.234, 15.948], [7.422, 8.7, 14.943], [1.93, 9.552, 14.817], [2.16, 5.916, 16.234], [9.256, 0.567, 14.547], [0.861, 4.438, 15.991], [5.761, 1.289, 15.637], [2.122, 9.945, 17.802], [7.288, 5.047, 15.241], [3.895, 1.576, 19.385]]}, "structure_after_r2SCAN": {"cell_angstrom": [10.5, 10.5, 29.0], "elements": "O O Si O O O O Si O O O Si O O O Si O Si Si O O O O O O O Si O Si Si O O O Si O O Si O Si O Si O O O O Si O O Si O Si O O O O Si O O Si O O Si Si O O Si Si O Si Si O O O Hf O Hf O Hf Hf Hf Hf Hf O O O O O Hf O O O O O O O Hf O Hf O Hf O Hf O O Hf O Hf O Hf O O O Hf O O O O Hf O O O O O Hf O Hf Hf O O O Hf O Hf O O O O Hf O Hf O O O O O O O O O Zr Zr O Mg O O O Zr Mg O Zr Zr O Zr O O O", "tags": "0111011001111001111101001101100101010000011001100000110001111011000011011112221212222212111212112221222111221211112221221212112112111111222221211111111111111111111111", "positions_angstrom": [[8.967, 6.445, 8.309], [10.216, 2.61, 11.697], [2.748, 2.944, 11.649], [4.648, 6.75, 9.902], [9.405, 0.626, 8.195], [7.061, 9.322, 12.389], [9.28, 4.788, 10.455], [9.169, 3.607, 6.44], [5.308, 5.463, 5.482], [5.725, 7.657, 14.577], [0.424, 5.145, 12.429], [6.608, 8.143, 11.352], [3.67, 8.192, 12.109], [7.286, 8.563, 8.073], [1.901, 3.538, 7.722], [0.527, 1.196, 11.739], [8.467, 10.401, 10.555], [2.09, 4.382, 9.069], [9.696, 10.309, 9.543], [2.942, 9.465, 9.876], [4.008, 9.13, 7.562], [3.708, 4.598, 9.11], [6.119, 5.39, 7.914], [0.86, 5.498, 8.983], [4.286, 0.283, 11.738], [5.508, 8.958, 10.458], [3.455, 10.267, 8.558], [6.511, 2.62, 14.448], [4.044, 9.378, 11.045], [6.698, 5.622, 6.362], [3.082, 10.198, 5.4], [0.463, 0.45, 10.283], [2.336, 0.606, 7.734], [7.532, 0.339, 11.775], [7.866, 4.524, 6.015], [2.096, 1.522, 11.956], [9.377, 0.523, 6.568], [7.292, 7.122, 6.007], [1.704, 3.716, 6.12], [3.676, 7.601, 5.266], [1.979, 0.696, 6.139], [0.104, 0.228, 12.912], [5.84, 6.857, 12.056], [3.804, 6.419, 7.446], [4.608, 0.813, 9.08], [1.974, 5.315, 12.884], [6.48, 1.311, 10.992], [8.884, 2.026, 6.116], [8.414, 7.812, 8.984], [9.402, 3.874, 8.025], [4.685, 5.792, 8.637], [0.396, 0.261, 5.991], [1.859, 3.579, 10.44], [2.577, 3.804, 13.03], [2.661, 4.949, 5.557], [9.754, 5.168, 8.93], [0.123, 4.007, 5.758], [8.503, 4.08, 12.976], [7.869, 3.551, 14.416], [3.096, 5.784, 11.746], [7.771, 7.532, 10.439], [7.172, 8.71, 6.439], [9.716, 4.135, 11.896], [4.264, 2.749, 11.088], [8.358, 9.813, 6.07], [4.127, 9.036, 5.945], [3.829, 6.07, 5.864], [2.122, 2.226, 5.563], [4.319, 6.753, 11.481], [4.928, 1.344, 10.648], [5.762, 9.239, 5.773], [9.753, 8.732, 9.142], [9.394, 8.944, 14.496], [7.553, 2.692, 18.316], [2.891, 4.514, 17.782], [4.049, 9.045, 22.099], [0.548, 5.164, 23.579], [2.296, 1.209, 23.202], [4.071, 7.951, 18.406], [7.545, 3.801, 22.109], [5.752, 5.302, 19.482], [2.298, 6.461, 23.207], [9.287, 5.212, 21.627], [7.549, 7.609, 23.634], [9.285, -0.039, 21.616], [0.547, 7.607, 23.63], [3.995, 9.342, 19.935], [0.547, 3.798, 22.104], [9.278, 9.345, 17.904], [0.428, 1.334, 19.869], [7.522, 3.966, 19.956], [5.8, 7.931, 21.818], [1.91, 1.889, 17.736], [2.296, 5.21, 21.624], [9.697, 6.927, 18.654], [0.524, 8.237, 17.964], [7.544, 2.356, 23.632], [7.546, 9.047, 22.099], [9.294, 2.685, 21.815], [9.228, 5.216, 19.488], [9.296, 7.931, 21.815], [0.546, 9.046, 22.101], [7.541, -0.086, 23.573], [2.091, 6.975, 18.5], [7.703, 7.984, 18.292], [0.629, 9.288, 19.864], [9.293, 1.211, 23.201], [5.795, 2.685, 21.818], [2.089, 0.404, 19.498], [5.798, 5.213, 21.626], [7.466, 1.318, 19.761], [3.579, 7.69, 16.401], [10.531, 2.767, 16.782], [4.405, 10.195, 15.108], [4.048, -0.089, 23.572], [2.298, 2.682, 21.812], [0.547, 2.354, 23.625], [9.298, 0.233, 19.472], [5.794, -0.038, 21.614], [4.047, 7.606, 23.63], [9.127, 4.031, 17.861], [2.297, 7.932, 21.815], [5.813, 9.117, 18.092], [5.798, 6.46, 23.212], [3.894, 1.955, 16.105], [3.989, 2.794, 17.934], [5.795, 1.207, 23.202], [5.517, 6.548, 17.852], [4.04, 3.965, 19.963], [0.539, -0.086, 23.572], [5.776, 0.097, 19.451], [7.452, 6.437, 19.574], [2.459, 5.317, 19.588], [7.571, 9.316, 19.961], [0.785, 7.264, 16.259], [0.598, 4.497, 19.912], [7.544, 5.164, 23.589], [9.296, 6.462, 23.211], [4.044, 2.354, 23.632], [4.047, 3.798, 22.106], [2.294, -0.041, 21.619], [5.813, 3.912, 17.92], [4.047, 5.164, 23.581], [4.142, 6.558, 19.891], [8.152, 1.111, 12.986], [9.012, 2.68, 15.243], [7.412, -0.032, 15.348], [2.029, 6.475, 14.026], [9.151, 1.509, 17.826], [2.416, 0.462, 16.033], [3.813, 8.376, 14.592], [6.054, 1.388, 17.58], [0.579, 8.047, 14.519], [7.561, 7.39, 16.444], [0.547, 1.113, 15.615], [4.116, 5.342, 15.42], [5.935, 6.064, 15.86], [7.517, 8.554, 14.894], [2.017, 9.381, 14.748], [2.275, 5.743, 16.2], [9.352, 0.424, 14.494], [0.982, 4.264, 15.928], [5.837, 1.113, 15.541], [2.21, 9.729, 17.719], [7.379, 4.88, 15.194], [4.025, 1.303, 19.305]]}, "run_times": ["melt and quench of 2 cells with the learned potential PET-MAD, 64 runs (166 atoms): 2,265 to 5,915 s each on 4 vCPUs (AMD EPYC, Intel Xeon).", "r²SCAN relaxation, 128 runs (166 atoms): 116 to 1,186 s each on 16 vCPUs (AMD EPYC, Intel Xeon).", "HSE06 single point, 4 runs (166 atoms): 663 to 795 s each on 16 vCPUs (AMD EPYC, Intel Xeon)."]}